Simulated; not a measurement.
{"formula": "La3Ir3Zn2", "space_group": "Cmcm", "property": "Mössbauer parameters", "of": {"nucleus": "193Ir"}, "method": {"name": "r²SCAN", "program": "dft", "known_error": "These runs use's own PAW data, which differ from the ground state's."}, "notes": ["Spin–orbit coupling is left out, which can move the gradients at and beside Ir. In our tests it moved some heavy elements' by next to nothing, and Bi's in Bi₂Se₃ by over half.", "Where the asymmetry is near 1, the signs and Vzz's axis say little."], "structure": {"cell": {"a": 4.12, "b": 11.947, "c": 14.332}, "sites": [["La", "4c", 0, 0.1544, 0.25], ["La", "8f", 0, 0.425, 0.1122], ["Ir", "4c", 0, 0.8265, 0.25], ["Ir", "8f", 0, 0.1019, 0.0415], ["Zn", "8f", 0, 0.2772, 0.5771]], "relaxed_in": "r²SCAN", "starting_structure": "a calculated one from the Alexandria database"}, "values": {"sites": {"Ir1": {"isomer_shift_mm_per_s": 2.2, "quadrupole_splitting_mm_per_s": 3.69, "Vzz_1e21_V_per_m2": 23.0, "asymmetry": 0.49, "Vzz_axis": "along a"}, "Ir2": {"isomer_shift_mm_per_s": 1.6, "quadrupole_splitting_mm_per_s": -3.43, "Vzz_1e21_V_per_m2": -20.0, "asymmetry": 0.85, "Vzz_axis": "towards a neighbouring Ir"}}, "mean_isomer_shift_mm_per_s": 1.8}, "ground_state": {"method": "r²SCAN", "program": "dft", "energy_above_hull_meV_per_atom": 66, "magnetic_order": "none"}, "notes_on_the_results": {"notes": ["The parameters are for atoms at rest. Velocities are for the γ ray of 73 keV. The splitting has the sign of eQVzz, for the ground level's tabulated quadrupole moment Q of +751 mb (Stone, IAEA, INDC(NDS)-0833, 2021). A site's number counts its element's sites in the structure's order.", "By Löwdin's projections in the DFT code, Ir1's d orbitals hold 8.25 electrons, and dxy + dx²−y² − (dxz + dyz)/2 − dz² is +0.03, with z along the axis of Vzz; Ir2's d orbitals hold 8.30 electrons, and dxy + dx²−y² − (dxz + dyz)/2 − dz² is +0.09, with z along the axis of Vzz. These counts move charge from anions to cations, so they compare only between sites with like neighbours, and to about 0.03 electron. A positive imbalance makes Vzz more positive, but uneven p orbitals, which aren't counted, often outweigh it.", "The isomer shift is against Ir metal, from the density at the nucleus by a straight line that is fitted to the measured shifts of 7 sites. So few sites make the known error itself unsure, and five of them are complex ions, which we calculated in salts of our own choice."]}, "run_times": {"this_property": ["r²SCAN single point with electric field gradients (16 atoms, 576 k-points): 5.6 min on 4 vCPUs (Intel Xeon).", "r²SCAN single point with electric field gradients on a coarser k-mesh as a check (16 atoms, 288 k-points): 1.9 min on 4 vCPUs (Intel Xeon).", "r²SCAN single point (16 atoms, 288 k-points): 22 s on 16 vCPUs (AMD EPYC).", "Together these used 36 vCPU-minutes."]}}